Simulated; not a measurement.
{"formula": "GdY2Mg3ZnTl2", "space_group": "Amm2", "property": "Mössbauer parameters", "of": {"nucleus": "155Gd"}, "method": {"name": "r²SCAN", "program": "dft", "known_error": "In our tests its isomer shifts missed 17 measured ones by 0.02 mm/s on average, of a range of 0.7."}, "notes": ["The parameters are for atoms at rest. Velocities are for the γ ray of 86.5 keV. The coupling is eQVzz, for the ground level's tabulated quadrupole moment Q of +1270 mb (Stone, IAEA, INDC(NDS)-0833, 2021).", "The isomer shift is against a source in SmPd₃, from the density at the nucleus by a straight line that is fitted to the measured shifts of 17 sites. Thirteen of those sites are in closely related silicides, and none is in an oxide. In our tests on three metals, Vzz was 0.4 to 1.6 times the measured one.", "Spin–orbit coupling is left out, which can move the gradients at and beside Gd and Tl. In our tests it moved some heavy elements' by next to nothing, and Bi's in Bi₂Se₃ by over half.", "The gradients are those of the magnetic state, whose order, uneven filling of the orbitals or slight distortion can give a site a gradient or an asymmetry that the structure's symmetry forbids.", "Where the asymmetry is near 1, the signs and Vzz's axis say little.", "The remaining notes are on the crystal's structure and ground state.", "r²SCAN can choose the wrong magnetic order in a metal."], "values": {"sites": {"Gd": {"isomer_shift_mm_per_s": 0.44, "quadrupole_coupling_mm_per_s": 4.05, "Vzz_1e21_V_per_m2": 9.2, "asymmetry": 0.86, "Vzz_axis": "along c (towards a neighbouring Zn)"}}}, "structure": {"cell": {"a": 4.558, "b": 13.02, "c": 7.46}, "sites": [["Gd", "2a", 0, 0, 0], ["Y", "4d", 0, 0.2073, 0.3784], ["Mg", "2b", 0.5, 0, 0.3495], ["Mg", "4e", 0.5, 0.1173, 0.7024], ["Zn", "2a", 0, 0, 0.5826], ["Tl", "4e", 0.5, 0.1676, 0.0858]], "relaxed_in": "r²SCAN", "starting_structure": "a calculated one from the Open Quantum Materials Database"}, "ground_state": {"method": "r²SCAN", "program": "dft", "energy_above_hull_meV_per_atom": 0, "magnetic_order": "antiferromagnetic"}, "notes_on_the_results": {"notes": ["No hyperfine field is given, since in our tests at Eu and Gd its contact part was 3 to 8 times the whole measured field."]}, "run_times": {"this_property": ["r²SCAN single point with electric field gradients, 2 runs (18 atoms, spin-polarised): 75 s (192 k-points) and 7.2 min (440 k-points) on 16 vCPUs."]}}